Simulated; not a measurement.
{"formula": "NdMn2Si2", "space_group": "I4/mmm", "property": "surface energy and work function", "of": {"face": "(1 0 3)", "termination": "Mn, with Si at 0.27 Å beneath it as cut"}, "method": {"name": "r²SCAN on a slab", "program": "our DFT code", "known_error": "In our r²SCAN tests on four faces of Fe and Ni, work functions were 0.25 to 1.0 eV too low, and Fe's mean surface energy matched measurement; other magnets' are untested."}, "notes": ["The slab was started in the crystal's magnetic order, and no other was tried at the face.", "The surface stress is rough: in our test on one face of a metal, it went from 0.8 to 1.9 N/m with the mesh and the thickness.", "The moments are sizes, for each element's outermost atoms, however deep those lie. Each is within a sphere whose radius is about 0.4 of its atom's shortest bond, so a change in that bond at the face changes the value by that alone.", "The slab is bare and stoichiometric. A learned potential (PET-OMat) chose its cut and starting positions, from which r²SCAN relaxed it. A reconstruction may have been missed, and no other thickness was tried.", "The remaining notes are on the crystal's structure and ground state.", "Nd is calculated as trivalent, with its 4f electrons held in the core, so their moment and levels are left out. Its PAW file is pslibrary's, regenerated with an added f projector that was set by agreement with VASP.", "r²SCAN can give a metal moments that are too large, or that the real one lacks, and can choose the wrong order.", "r²SCAN's large moments on Mn made several metals' volumes over 5% too large in our tests."], "structure": {"cell": {"a": 4.123, "c": 10.457}, "sites": [["Nd", "2a", 0, 0, 0], ["Mn", "4d", 0, 0.5, 0.25], ["Si", "4e", 0, 0, 0.3826]], "relaxed_in": "r²SCAN", "starting_structure": "a measured one from the Crystallography Open Database", "slab": {"atoms": 20, "thickness_A": 10.6, "surface_cell": {"a": 4.12, "b": 8.36, "gamma": 104.3}}}, "values": {"surface_energy_J_per_m2": 1.24, "work_function_eV": 3.74, "tensile_surface_stress_averaged_over_directions_N_per_m": 0.6, "outer_atoms_move_out_from_slab_middle_A": {"Mn": -0.15}, "moment_within_spheres_of_topmost_atoms_μB": {"Mn": 3.84}, "their_moment_within_spheres_in_the_crystal_μB": {"Mn": 3.42}}, "ground_state": {"method": "r²SCAN", "program": "our DFT code", "energy_above_hull_meV_per_atom": 0, "magnetic_order_without_4f_moments": "antiferromagnetic"}, "notes_on_the_results": {"notes": ["The cut breaks 18.0 Nd–Mn (3.33 Å), 12.0 Nd–Si (3.16 Å), 6.0 Mn–Mn (2.92 Å), 6.0 Mn–Si (2.48 Å) and 3.0 Si–Si (2.45 Å) bonds per nm², for the two new faces together."]}, "run_times": {"this_property": ["The learned potential PET-OMat, first guess at the structure, which DFT may not use (5 atoms): 13 s on 4 vCPUs (AMD EPYC).", "The learned potential PET-OMat, screening and relaxations of candidate slabs, 3 runs (at most 96 atoms): from 31 s (1 face) to 2.3 min (13 faces) on 16 vCPUs, summing to 3.5 min.", "Our DFT code, r²SCAN relaxation in a fixed cell, 5 runs (spin-polarised, cell with vacuum): from 38 s (20 atoms, 49 k-points, 5 steps) to 2.3 min (30 atoms, 36 k-points, 5 steps) on 16 vCPUs (AMD EPYC), summing to 5.7 min.", "Our DFT code, r²SCAN single point, 10 runs (spin-polarised): from 44 s (5 atoms, 2,548 k-points) to 4.8 min (30 atoms, 70 k-points, cell with vacuum) on 16 vCPUs (AMD EPYC), summing to 15 min.", "Together these used 6.4 vCPU-hours.", "These runs were for 5 cuts of its faces together."]}}